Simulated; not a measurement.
{"material": "amorphous Sc₀.₉Ga₀.₁O₁.₅ on GaN", "family": "amorphous insulators on GaN and silicon carbide", "design": {"channel": "GaN", "host": "Sc", "guest": "Ga", "share": 0.1, "nitrogen": 0}, "what": "one periodic stack of amorphous Sc₀.₉Ga₀.₁O₁.₅ and GaN(0001), with two interfaces", "formula": "Ga125Sc41H18N120O78", "method": "Quenched from the melt with the learned potential PET-MAD, and partly relaxed in r²SCAN with the channel's inner planes held. The barriers use this stack's line-up, HSE06 edges for the channel, and dielectric-dependent PBE0 edges for the vibrating glass. The channel is two mirrored halves, whose backs are capped with hydrogen and face each other across a gap.", "check_against_measurements": {"summary": "Barriers for holes were compared with 18 photoemission values from three groups, mostly of simple oxides on GaN. A change of insulator within one group's values was 0.63 eV off, against 1.03 eV for predicting no change, but among the metal oxides alone it was hardly better than predicting no change. Barriers for electrons failed the same check (1.6 eV off, no better than no change), and oxynitrides, the interface's own dipole and the other properties are unchecked.", "properties": {"barrier for holes": {"bar": "missed, with an error in a change of 0.63 eV, where 0.5 was allowed and predicting no change gives 1.03", "least_change_taken_as_resolved": "0.65 eV"}}, "failed": {"barrier for electrons": "an error in a change of 1.63 eV, against a bar of 0.50 and 1.60 for predicting no change"}}, "known_limit": "Against 12 measured cases on GaN and SiC, ten of this method's conduction edges were within about 0.8 eV, as often high as low. MgO's was about 3 eV too low, and that of an oxide of Al and Ti 1.5 eV too high. So a change in the barrier for electrons between insulators was no better than predicting none.", "caveats": ["By our own rule, a cell is partly crystallised if its cations' strongest Bragg peak is over half a perfect crystal's. Glassy ones have 0.15 to 0.4 of it, and some lie between.", "The hybrid's gaps of these glasses can miss those of real films by about 2 eV either way. Silica's is 9.9 eV against a measured 8.9 (Afanas'ev and Stesmans, 2000), and MgO's barriers on GaN are 2.3 eV for holes and 0.1 for electrons, against a measured 1.2 and 2.8 (Supardan and colleagues, 2019)."], "quench_ps": 13.8, "partly_crystallised": false, "strongest_bragg_peak_of_the_cations": 0.252, "barriers_ev": {"electrons": 1.86, "holes": 0.896}, "r2scan_gap_at_one_k_point_ev": 2.377, "largest_force_left_ev_angstrom": 0.075, "structure_from_learned_potential": {"lattice_angstrom": [[9.567, 5.524, 0.0], [-9.567, 5.524, 0.0], [0.0, 0.0, 46.797]], "sites_fractional": [["Ga", 0.006, 0.5019, 0.6], ["Ga", 0.1742, 0.836, 0.5995], ["Ga", 0.0067, 0.0036, 0.5988], ["Ga", 0.1724, 0.3372, 0.5996], ["Ga", 0.3393, 0.6692, 0.6004], ["Ga", 0.3406, 0.1699, 0.6], ["Ga", 0.5053, 0.5032, 0.5996], ["Ga", 0.6705, 0.8337, 0.5993], ["Ga", 0.5047, 0.003, 0.5996], ["Ga", 0.6704, 0.334, 0.5997], ["Ga", 0.8409, 0.6703, 0.5982], ["Ga", 0.8375, 0.1689, 0.5985], ["N", 0.1719, 0.6672, 0.5859], ["N", 0.3383, 0.0034, 0.5858], ["N", 0.1737, 0.1706, 0.586], ["N", 0.3389, 0.5032, 0.586], ["N", 0.5044, 0.8362, 0.5862], ["N", 0.5054, 0.3362, 0.5861], ["N", 0.6728, 0.6693, 0.5853], ["N", 0.8377, 0.0013, 0.5858], ["N", 0.6702, 0.1686, 0.5858], ["N", 0.8377, 0.4996, 0.5859], ["N", 0.0075, 0.8376, 0.5858], ["N", 0.0051, 0.3354, 0.5859], ["Ga", 0.1675, 0.6666, 0.5443], ["Ga", 0.3338, 0.0005, 0.5442], ["Ga", 0.1679, 0.1674, 0.5442], ["Ga", 0.334, 0.5006, 0.5443], ["Ga", 0.5002, 0.8336, 0.5443], ["Ga", 0.5007, 0.3337, 0.5443], ["Ga", 0.6673, 0.6669, 0.5439], ["Ga", 0.8337, 0.9998, 0.544], ["Ga", 0.6668, 0.1668, 0.544], ["Ga", 0.8339, 0.4994, 0.5441], ["Ga", 0.0012, 0.8339, 0.544], ["Ga", 0.0009, 0.3339, 0.5441], ["N", 0.0, 0.5, 0.5304], ["N", 0.1667, 0.8333, 0.5304], ["N", 0.0, 0.0, 0.5304], ["N", 0.1667, 0.3333, 0.5304], ["N", 0.3333, 0.6667, 0.5304], ["N", 0.3333, 0.1667, 0.5304], ["N", 0.5, 0.5, 0.5304], ["N", 0.6667, 0.8333, 0.5304], ["N", 0.5, 0.0, 0.5304], ["N", 0.6667, 0.3333, 0.5304], ["N", 0.8333, 0.6667, 0.5304], ["N", 0.8333, 0.1667, 0.5304], ["Ga", 0.0, 0.5, 0.4886], ["Ga", 0.1667, 0.8333, 0.4886], ["Ga", 0.0, 0.0, 0.4886], ["Ga", 0.1667, 0.3333, 0.4886], ["Ga", 0.3333, 0.6667, 0.4886], ["Ga", 0.3333, 0.1667, 0.4886], ["Ga", 0.5, 0.5, 0.4886], ["Ga", 0.6667, 0.8333, 0.4886], ["Ga", 0.5, 0.0, 0.4886], ["Ga", 0.6667, 0.3333, 0.4886], ["Ga", 0.8333, 0.6667, 0.4886], ["Ga", 0.8333, 0.1667, 0.4886], ["N", 0.1667, 0.6667, 0.4749], ["N", 0.3333, 1.0, 0.4749], ["N", 0.1667, 0.1667, 0.4749], ["N", 0.3333, 0.5, 0.4749], ["N", 0.5, 0.8333, 0.4749], ["N", 0.5, 0.3333, 0.4749], ["N", 0.6667, 0.6667, 0.4749], ["N", 0.8333, 1.0, 0.4749], ["N", 0.6667, 0.1667, 0.4749], ["N", 0.8333, 0.5, 0.4749], ["N", 0.0, 0.8333, 0.4749], ["N", 1.0, 0.3333, 0.4749], ["Ga", 0.1667, 0.6667, 0.4331], ["Ga", 0.3333, 1.0, 0.4331], ["Ga", 0.1667, 0.1667, 0.4331], ["Ga", 0.3333, 0.5, 0.4331], ["Ga", 0.5, 0.8333, 0.4331], ["Ga", 0.5, 0.3333, 0.4331], ["Ga", 0.6667, 0.6667, 0.4331], ["Ga", 0.8333, 1.0, 0.4331], ["Ga", 0.6667, 0.1667, 0.4331], ["Ga", 0.8333, 0.5, 0.4331], ["Ga", 0.0, 0.8333, 0.4331], ["Ga", 1.0, 0.3333, 0.4331], ["N", 0.0, 0.5, 0.4194], ["N", 0.1667, 0.8333, 0.4194], ["N", 0.0, 0.0, 0.4194], ["N", 0.1667, 0.3333, 0.4194], ["N", 0.3333, 0.6667, 0.4194], ["N", 0.3333, 0.1667, 0.4194], ["N", 0.5, 0.5, 0.4194], ["N", 0.6667, 0.8333, 0.4194], ["N", 0.5, 0.0, 0.4194], ["N", 0.6667, 0.3333, 0.4194], ["N", 0.8333, 0.6667, 0.4194], ["N", 0.8333, 0.1667, 0.4194], ["Ga", 0.0, 0.5, 0.3776], ["Ga", 0.1667, 0.8333, 0.3776], ["Ga", 0.0, 0.0, 0.3776], ["Ga", 0.1667, 0.3333, 0.3776], ["Ga", 0.3333, 0.6667, 0.3776], ["Ga", 0.3333, 0.1667, 0.3776], ["Ga", 0.5, 0.5, 0.3776], ["Ga", 0.6667, 0.8333, 0.3776], ["Ga", 0.5, 0.0, 0.3776], ["Ga", 0.6667, 0.3333, 0.3776], ["Ga", 0.8333, 0.6667, 0.3776], ["Ga", 0.8333, 0.1667, 0.3776], ["N", 0.1667, 0.6667, 0.3639], ["N", 0.3333, 1.0, 0.3639], ["N", 0.1667, 0.1667, 0.3639], ["N", 0.3333, 0.5, 0.3639], ["N", 0.5, 0.8333, 0.3639], ["N", 0.5, 0.3333, 0.3639], ["N", 0.6667, 0.6667, 0.3639], ["N", 0.8333, 1.0, 0.3639], ["N", 0.6667, 0.1667, 0.3639], ["N", 0.8333, 0.5, 0.3639], ["N", 0.0, 0.8333, 0.3639], ["N", 1.0, 0.3333, 0.3639], ["H", 0.3333, 1.0, 0.3421], ["H", 0.1667, 0.1667, 0.3421], ["H", 0.3333, 0.5, 0.3421], ["H", 0.5, 0.8333, 0.3421], ["H", 0.6667, 0.6667, 0.3421], ["H", 0.6667, 0.1667, 0.3421], ["H", 0.8333, 0.5, 0.3421], ["H", 0.0, 0.8333, 0.3421], ["H", 1.0, 0.3333, 0.3421], ["Ga", 0.993, 0.4955, 0.9982], ["Ga", 0.1594, 0.8286, 0.9997], ["Ga", 0.0002, 0.9985, 0.0022], ["Ga", 0.1664, 0.3325, 0.9999], ["Ga", 0.3279, 0.6621, 0.9984], ["Ga", 0.3311, 0.1659, 0.0001], ["Ga", 0.4972, 0.5019, 0.0001], ["Ga", 0.6704, 0.8355, 0.997], ["Ga", 0.4979, 0.9966, 0.0064], ["Ga", 0.6651, 0.334, 0.0001], ["Ga", 0.8291, 0.6643, 0.0013], ["Ga", 0.8326, 0.1615, 0.9995], ["N", 0.162, 0.6628, 0.0128], ["N", 0.3295, 0.9964, 0.0131], ["N", 0.1666, 0.167, 0.0143], ["N", 0.3302, 0.4998, 0.0139], ["N", 0.4977, 0.8288, 0.0124], ["N", 0.498, 0.3331, 0.0138], ["N", 0.6632, 0.6675, 0.0134], ["N", 0.8329, 0.9984, 0.0145], ["N", 0.6655, 0.1654, 0.013], ["N", 0.8311, 0.4977, 0.0142], ["N", 0.9973, 0.8305, 0.0148], ["N", 0.9979, 0.3321, 0.0131], ["Ga", 0.1659, 0.6655, 0.0547], ["Ga", 0.3312, 0.9995, 0.056], ["Ga", 0.1666, 0.1673, 0.0557], ["Ga", 0.3329, 0.4998, 0.0553], ["Ga", 0.5001, 0.8304, 0.0554], ["Ga", 0.5, 0.3339, 0.0553], ["Ga", 0.6663, 0.6671, 0.0551], ["Ga", 0.8329, 0.9994, 0.0556], ["Ga", 0.6686, 0.1683, 0.0559], ["Ga", 0.8339, 0.5001, 0.0555], ["Ga", 0.9996, 0.8328, 0.056], ["Ga", 0.0002, 0.3338, 0.0549], ["N", 0.0, 0.5, 0.0692], ["N", 0.1667, 0.8333, 0.0692], ["N", 0.0, 0.0, 0.0692], ["N", 0.1667, 0.3333, 0.0692], ["N", 0.3333, 0.6667, 0.0692], ["N", 0.3333, 0.1667, 0.0692], ["N", 0.5, 0.5, 0.0692], ["N", 0.6667, 0.8333, 0.0692], ["N", 0.5, 0.0, 0.0692], ["N", 0.6667, 0.3333, 0.0692], ["N", 0.8333, 0.6667, 0.0692], ["N", 0.8333, 0.1667, 0.0692], ["Ga", 0.0, 0.5, 0.111], ["Ga", 0.1667, 0.8333, 0.111], ["Ga", 0.0, 0.0, 0.111], ["Ga", 0.1667, 0.3333, 0.111], ["Ga", 0.3333, 0.6667, 0.111], ["Ga", 0.3333, 0.1667, 0.111], ["Ga", 0.5, 0.5, 0.111], ["Ga", 0.6667, 0.8333, 0.111], ["Ga", 0.5, 0.0, 0.111], ["Ga", 0.6667, 0.3333, 0.111], ["Ga", 0.8333, 0.6667, 0.111], ["Ga", 0.8333, 0.1667, 0.111], ["N", 0.1667, 0.6667, 0.1247], ["N", 0.3333, 1.0, 0.1247], ["N", 0.1667, 0.1667, 0.1247], ["N", 0.3333, 0.5, 0.1247], ["N", 0.5, 0.8333, 0.1247], ["N", 0.5, 0.3333, 0.1247], ["N", 0.6667, 0.6667, 0.1247], ["N", 0.8333, 1.0, 0.1247], ["N", 0.6667, 0.1667, 0.1247], ["N", 0.8333, 0.5, 0.1247], ["N", 0.0, 0.8333, 0.1247], ["N", 1.0, 0.3333, 0.1247], ["Ga", 0.1667, 0.6667, 0.1665], ["Ga", 0.3333, 1.0, 0.1665], ["Ga", 0.1667, 0.1667, 0.1665], ["Ga", 0.3333, 0.5, 0.1665], ["Ga", 0.5, 0.8333, 0.1665], ["Ga", 0.5, 0.3333, 0.1665], ["Ga", 0.6667, 0.6667, 0.1665], ["Ga", 0.8333, 1.0, 0.1665], ["Ga", 0.6667, 0.1667, 0.1665], ["Ga", 0.8333, 0.5, 0.1665], ["Ga", 0.0, 0.8333, 0.1665], ["Ga", 1.0, 0.3333, 0.1665], ["N", 0.0, 0.5, 0.1802], ["N", 0.1667, 0.8333, 0.1802], ["N", 0.0, 0.0, 0.1802], ["N", 0.1667, 0.3333, 0.1802], ["N", 0.3333, 0.6667, 0.1802], ["N", 0.3333, 0.1667, 0.1802], ["N", 0.5, 0.5, 0.1802], ["N", 0.6667, 0.8333, 0.1802], ["N", 0.5, 0.0, 0.1802], ["N", 0.6667, 0.3333, 0.1802], ["N", 0.8333, 0.6667, 0.1802], ["N", 0.8333, 0.1667, 0.1802], ["Ga", 0.0, 0.5, 0.222], ["Ga", 0.1667, 0.8333, 0.222], ["Ga", 0.0, 0.0, 0.222], ["Ga", 0.1667, 0.3333, 0.222], ["Ga", 0.3333, 0.6667, 0.222], ["Ga", 0.3333, 0.1667, 0.222], ["Ga", 0.5, 0.5, 0.222], ["Ga", 0.6667, 0.8333, 0.222], ["Ga", 0.5, 0.0, 0.222], ["Ga", 0.6667, 0.3333, 0.222], ["Ga", 0.8333, 0.6667, 0.222], ["Ga", 0.8333, 0.1667, 0.222], ["N", 0.1667, 0.6667, 0.2357], ["N", 0.3333, 1.0, 0.2357], ["N", 0.1667, 0.1667, 0.2357], ["N", 0.3333, 0.5, 0.2357], ["N", 0.5, 0.8333, 0.2357], ["N", 0.5, 0.3333, 0.2357], ["N", 0.6667, 0.6667, 0.2357], ["N", 0.8333, 1.0, 0.2357], ["N", 0.6667, 0.1667, 0.2357], ["N", 0.8333, 0.5, 0.2357], ["N", 0.0, 0.8333, 0.2357], ["N", 1.0, 0.3333, 0.2357], ["H", 0.3333, 1.0, 0.2575], ["H", 0.1667, 0.1667, 0.2575], ["H", 0.3333, 0.5, 0.2575], ["H", 0.5, 0.8333, 0.2575], ["H", 0.6667, 0.6667, 0.2575], ["H", 0.6667, 0.1667, 0.2575], ["H", 0.8333, 0.5, 0.2575], ["H", 0.0, 0.8333, 0.2575], ["H", 1.0, 0.3333, 0.2575], ["Sc", 0.1919, 0.0201, 0.7153], ["Sc", 0.957, 0.4497, 0.8271], ["O", 0.7968, 0.5787, 0.7983], ["O", 0.6806, 0.2017, 0.6917], ["Ga", 0.8531, 0.9902, 0.9421], ["Sc", 0.4987, 0.0674, 0.8261], ["O", 0.1635, 0.6047, 0.8517], ["O", 0.6891, 0.8647, 0.9592], ["O", 0.6798, 0.8382, 0.6389], ["O", 0.3558, 0.6714, 0.6402], ["Sc", 0.0009, 0.3101, 0.9388], ["O", 0.8355, 0.0541, 0.6973], ["O", 0.4767, 0.4956, 0.9609], ["O", 0.8396, 0.7774, 0.8547], ["O", 0.0835, 0.1046, 0.7438], ["O", 0.2369, 0.7714, 0.9022], ["Sc", 0.6958, 0.5208, 0.6578], ["O", 0.4851, 0.1719, 0.7914], ["O", 0.9747, 0.4795, 0.9579], ["Sc", 0.3547, 0.8421, 0.6637], ["O", 0.0083, 0.3545, 0.6897], ["O", 0.1249, 0.8567, 0.8596], ["O", 0.8341, 0.1667, 0.6382], ["O", 0.9287, 0.0968, 0.7991], ["Sc", 0.4684, 0.4369, 0.88], ["Sc", 0.4977, 0.1522, 0.6649], ["O", 0.8615, 0.6628, 0.6372], ["Sc", 0.5318, 0.6739, 0.6647], ["Sc", 0.1542, 0.6621, 0.9371], ["Sc", 0.7948, 0.1616, 0.7808], ["Sc", 0.3108, 0.7531, 0.8263], ["O", 0.6217, 0.4441, 0.9092], ["O", 0.2333, 0.6068, 0.742], ["Sc", 0.1082, 0.2366, 0.8225], ["O", 0.1751, 0.0079, 0.9072], ["Ga", 0.9817, 0.8143, 0.9426], ["O", 0.3475, 0.9995, 0.6891], ["Sc", 0.9153, 0.9598, 0.7646], ["O", 0.6617, 0.3484, 0.9611], ["O", 0.1339, 0.4739, 0.9126], ["O", 0.6838, 0.6443, 0.6876], ["O", 0.1864, 0.8216, 0.6383], ["O", 0.9913, 0.1422, 0.9178], ["Sc", 0.1738, 0.1487, 0.9338], ["Sc", 0.8368, 0.0055, 0.6567], ["O", 0.832, 0.6631, 0.9621], ["O", 0.423, 0.9016, 0.854], ["O", 0.0473, 0.0565, 0.8474], ["O", 0.881, 0.537, 0.854], ["Ga", 0.1849, 0.1804, 0.6531], ["O", 0.2959, 0.3864, 0.8472], ["O", 0.5774, 0.5145, 0.8423], ["O", 0.0161, 0.0296, 0.6386], ["O", 0.2313, 0.169, 0.8027], ["O", 0.5348, 0.5251, 0.6385], ["Sc", 0.8351, 0.6506, 0.7141], ["Sc", 0.4194, 0.5002, 0.8143], ["O", 0.5201, 0.8407, 0.6907], ["Sc", 0.8456, 0.3243, 0.6629], ["O", 0.3969, 0.5594, 0.8928], ["O", 0.2186, 0.3921, 0.7873], ["O", 0.3334, 0.3195, 0.9145], ["Sc", 0.6713, 0.6203, 0.7678], ["Sc", 0.3338, 0.5074, 0.9339], ["Sc", 0.4173, 0.6876, 0.7227], ["O", 0.3501, 0.1458, 0.7408], ["O", 0.43, 0.6867, 0.8082], ["Sc", 0.8248, 0.3779, 0.7262], ["O", 0.1515, 0.158, 0.6912], ["Sc", 0.0269, 0.6811, 0.6612], ["O", 0.9662, 0.5837, 0.7405], ["Sc", 0.5772, 0.8404, 0.7789], ["Sc", 0.6504, 0.346, 0.7795], ["O", 0.6674, 0.3294, 0.6405], ["Sc", 0.7955, 0.508, 0.9351], ["Sc", 0.0131, 0.2028, 0.7148], ["O", 0.494, 0.0103, 0.6392], ["O", 0.7859, 0.3131, 0.8048], ["Sc", 0.1963, 0.0052, 0.8254], ["O", 0.3632, 0.548, 0.6902], ["O", 0.3308, 0.1673, 0.961], ["O", 0.4741, 0.8979, 0.7455], ["O", 0.1352, 0.8115, 0.9605], ["O", 0.6203, 0.0108, 0.8022], ["O", 0.8656, 0.7649, 0.7497], ["O", 0.0114, 0.9899, 0.9627], ["Sc", 0.9914, 0.709, 0.7776], ["O", 0.6897, 0.215, 0.7503], ["O", 0.8813, 0.8626, 0.9171], ["Sc", 0.1454, 0.7136, 0.7232], ["O", 0.1849, 0.339, 0.6394], ["O", 0.1914, 0.6724, 0.6839], ["O", 0.0258, 0.333, 0.8455], ["O", 0.0316, 0.792, 0.6977], ["O", 0.7033, 0.4724, 0.7421], ["O", 0.5459, 0.6804, 0.7499], ["Sc", 0.1987, 0.4662, 0.872], ["Sc", 0.0576, 0.6711, 0.8771], ["O", 0.3066, 0.9134, 0.8046], ["O", 0.8451, 0.1539, 0.9608], ["Sc", 0.308, 0.9572, 0.8824], ["O", 0.0782, 0.5788, 0.7943], ["O", 0.727, 0.7991, 0.7937], ["O", 0.4978, 0.4314, 0.7823], ["O", 0.372, 0.1096, 0.8518], ["O", 0.7575, 0.9982, 0.752], ["O", 0.0095, 0.8819, 0.7995], ["Sc", 0.3837, 0.0052, 0.7637], ["Ga", 0.1246, 0.4729, 0.7684], ["O", 0.8408, 0.4993, 0.6861], ["Sc", 0.3051, 0.2608, 0.7676], ["Sc", 0.8722, 0.9114, 0.8236], ["Sc", 0.4894, 0.3408, 0.9423], ["O", 0.9705, 0.6581, 0.9157], ["O", 0.1791, 0.8697, 0.7494], ["Sc", 0.191, 0.4957, 0.6666], ["Sc", 0.6468, 0.0239, 0.7175], ["Ga", 0.7678, 0.6003, 0.8382], ["O", 0.3435, 0.1793, 0.6403], ["Sc", 0.0004, 0.9311, 0.8822], ["O", 0.9708, 0.3194, 0.7498], ["O", 0.3067, 0.6467, 0.9591], ["O", 0.0124, 0.4965, 0.64], ["O", 0.1686, 0.3306, 0.9597]]}, "structure_after_r2scan": {"lattice_angstrom": [[9.567, 5.524, 0.0], [-9.567, 5.524, 0.0], [0.0, 0.0, 46.797]], "sites_fractional": [["Ga", 0.005, 0.5034, 0.6002], ["Ga", 0.1734, 0.8372, 0.5995], ["Ga", 0.0054, 0.005, 0.5989], ["Ga", 0.1719, 0.3389, 0.5996], ["Ga", 0.3385, 0.6707, 0.6005], ["Ga", 0.339, 0.1712, 0.6002], ["Ga", 0.5046, 0.5048, 0.5998], ["Ga", 0.6699, 0.8353, 0.5995], ["Ga", 0.5039, 0.0045, 0.5999], ["Ga", 0.6695, 0.3355, 0.5999], ["Ga", 0.8402, 0.6716, 0.5981], ["Ga", 0.8368, 0.1706, 0.5988], ["N", 0.1712, 0.6685, 0.5859], ["N", 0.3378, 0.0052, 0.5859], ["N", 0.1729, 0.1719, 0.586], ["N", 0.3384, 0.5049, 0.5861], ["N", 0.5038, 0.8378, 0.5863], ["N", 0.5042, 0.3373, 0.5863], ["N", 0.6723, 0.6709, 0.5854], ["N", 0.8369, 0.0031, 0.5858], ["N", 0.6695, 0.1701, 0.5859], ["N", 0.837, 0.5008, 0.5859], ["N", 0.0069, 0.8393, 0.5858], ["N", 0.0045, 0.3368, 0.586], ["Ga", 0.1673, 0.6666, 0.5444], ["Ga", 0.3339, 0.0009, 0.5443], ["Ga", 0.1679, 0.1677, 0.5443], ["Ga", 0.3341, 0.5009, 0.5444], ["Ga", 0.5002, 0.8338, 0.5445], ["Ga", 0.5005, 0.3339, 0.5444], ["Ga", 0.6672, 0.6672, 0.544], ["Ga", 0.8335, 0.0001, 0.5442], ["Ga", 0.6667, 0.167, 0.5442], ["Ga", 0.8338, 0.4995, 0.5442], ["Ga", 0.0012, 0.8343, 0.5441], ["Ga", 0.0008, 0.3341, 0.5443], ["N", 0.0, 0.5, 0.5304], ["N", 0.1667, 0.8333, 0.5304], ["N", 0.0, 0.0, 0.5304], ["N", 0.1667, 0.3333, 0.5304], ["N", 0.3333, 0.6667, 0.5304], ["N", 0.3333, 0.1667, 0.5304], ["N", 0.5, 0.5, 0.5304], ["N", 0.6667, 0.8333, 0.5304], ["N", 0.5, 0.0, 0.5304], ["N", 0.6667, 0.3333, 0.5304], ["N", 0.8333, 0.6667, 0.5304], ["N", 0.8333, 0.1667, 0.5304], ["Ga", 0.0, 0.5, 0.4886], ["Ga", 0.1667, 0.8333, 0.4886], ["Ga", 0.0, 0.0, 0.4886], ["Ga", 0.1667, 0.3333, 0.4886], ["Ga", 0.3333, 0.6667, 0.4886], ["Ga", 0.3333, 0.1667, 0.4886], ["Ga", 0.5, 0.5, 0.4886], ["Ga", 0.6667, 0.8333, 0.4886], ["Ga", 0.5, 0.0, 0.4886], ["Ga", 0.6667, 0.3333, 0.4886], ["Ga", 0.8333, 0.6667, 0.4886], ["Ga", 0.8333, 0.1667, 0.4886], ["N", 0.1667, 0.6667, 0.4749], ["N", 0.3333, 1.0, 0.4749], ["N", 0.1667, 0.1667, 0.4749], ["N", 0.3333, 0.5, 0.4749], ["N", 0.5, 0.8333, 0.4749], ["N", 0.5, 0.3333, 0.4749], ["N", 0.6667, 0.6667, 0.4749], ["N", 0.8333, 1.0, 0.4749], ["N", 0.6667, 0.1667, 0.4749], ["N", 0.8333, 0.5, 0.4749], ["N", 0.0, 0.8333, 0.4749], ["N", 1.0, 0.3333, 0.4749], ["Ga", 0.1667, 0.6667, 0.4331], ["Ga", 0.3333, 1.0, 0.4331], ["Ga", 0.1667, 0.1667, 0.4331], ["Ga", 0.3333, 0.5, 0.4331], ["Ga", 0.5, 0.8333, 0.4331], ["Ga", 0.5, 0.3333, 0.4331], ["Ga", 0.6667, 0.6667, 0.4331], ["Ga", 0.8333, 1.0, 0.4331], ["Ga", 0.6667, 0.1667, 0.4331], ["Ga", 0.8333, 0.5, 0.4331], ["Ga", 0.0, 0.8333, 0.4331], ["Ga", 1.0, 0.3333, 0.4331], ["N", 0.0, 0.5, 0.4194], ["N", 0.1667, 0.8333, 0.4194], ["N", 0.0, 0.0, 0.4194], ["N", 0.1667, 0.3333, 0.4194], ["N", 0.3333, 0.6667, 0.4194], ["N", 0.3333, 0.1667, 0.4194], ["N", 0.5, 0.5, 0.4194], ["N", 0.6667, 0.8333, 0.4194], ["N", 0.5, 0.0, 0.4194], ["N", 0.6667, 0.3333, 0.4194], ["N", 0.8333, 0.6667, 0.4194], ["N", 0.8333, 0.1667, 0.4194], ["Ga", 0.0, 0.5, 0.3776], ["Ga", 0.1667, 0.8333, 0.3776], ["Ga", 0.0, 0.0, 0.3776], ["Ga", 0.1667, 0.3333, 0.3776], ["Ga", 0.3333, 0.6667, 0.3776], ["Ga", 0.3333, 0.1667, 0.3776], ["Ga", 0.5, 0.5, 0.3776], ["Ga", 0.6667, 0.8333, 0.3776], ["Ga", 0.5, 0.0, 0.3776], ["Ga", 0.6667, 0.3333, 0.3776], ["Ga", 0.8333, 0.6667, 0.3776], ["Ga", 0.8333, 0.1667, 0.3776], ["N", 0.1667, 0.6667, 0.3639], ["N", 0.3333, 1.0, 0.3639], ["N", 0.1667, 0.1667, 0.3639], ["N", 0.3333, 0.5, 0.3639], ["N", 0.5, 0.8333, 0.3639], ["N", 0.5, 0.3333, 0.3639], ["N", 0.6667, 0.6667, 0.3639], ["N", 0.8333, 1.0, 0.3639], ["N", 0.6667, 0.1667, 0.3639], ["N", 0.8333, 0.5, 0.3639], ["N", 0.0, 0.8333, 0.3639], ["N", 1.0, 0.3333, 0.3639], ["H", 0.3333, 1.0, 0.3421], ["H", 0.1667, 0.1667, 0.3421], ["H", 0.3333, 0.5, 0.3421], ["H", 0.5, 0.8333, 0.3421], ["H", 0.6667, 0.6667, 0.3421], ["H", 0.6667, 0.1667, 0.3421], ["H", 0.8333, 0.5, 0.3421], ["H", 0.0, 0.8333, 0.3421], ["H", 1.0, 0.3333, 0.3421], ["Ga", 0.9904, 0.4927, 0.9982], ["Ga", 0.1567, 0.8258, 0.9993], ["Ga", 0.9972, 0.9959, 0.0021], ["Ga", 0.1633, 0.3299, 0.9997], ["Ga", 0.3247, 0.66, 0.9981], ["Ga", 0.3284, 0.1634, 1.0], ["Ga", 0.4942, 0.4991, 0.9997], ["Ga", 0.6669, 0.8331, 0.9973], ["Ga", 0.4964, 0.9956, 0.0062], ["Ga", 0.6627, 0.3332, 0.9995], ["Ga", 0.828, 0.6641, 0.0009], ["Ga", 0.8299, 0.159, 0.9996], ["N", 0.1595, 0.6607, 0.0128], ["N", 0.3273, 0.9942, 0.0131], ["N", 0.164, 0.1648, 0.0142], ["N", 0.3277, 0.4976, 0.0136], ["N", 0.4947, 0.827, 0.0125], ["N", 0.4954, 0.331, 0.0136], ["N", 0.6608, 0.665, 0.0132], ["N", 0.8304, 0.9959, 0.0146], ["N", 0.6638, 0.165, 0.013], ["N", 0.8289, 0.4966, 0.0139], ["N", 0.9959, 0.8293, 0.0148], ["N", 0.9957, 0.3296, 0.0131], ["Ga", 0.1655, 0.6653, 0.0546], ["Ga", 0.3308, 0.9992, 0.0558], ["Ga", 0.1663, 0.1671, 0.0556], ["Ga", 0.3325, 0.4996, 0.0551], ["Ga", 0.4996, 0.8301, 0.0553], ["Ga", 0.4997, 0.3338, 0.0551], ["Ga", 0.6659, 0.6667, 0.0549], ["Ga", 0.8327, 0.9993, 0.0555], ["Ga", 0.6683, 0.1685, 0.0557], ["Ga", 0.8336, 0.5, 0.0552], ["Ga", 0.9994, 0.8326, 0.0559], ["Ga", 0.0, 0.3335, 0.0548], ["N", 0.0, 0.5, 0.0692], ["N", 0.1667, 0.8333, 0.0692], ["N", 0.0, 0.0, 0.0692], ["N", 0.1667, 0.3333, 0.0692], ["N", 0.3333, 0.6667, 0.0692], ["N", 0.3333, 0.1667, 0.0692], ["N", 0.5, 0.5, 0.0692], ["N", 0.6667, 0.8333, 0.0692], ["N", 0.5, 0.0, 0.0692], ["N", 0.6667, 0.3333, 0.0692], ["N", 0.8333, 0.6667, 0.0692], ["N", 0.8333, 0.1667, 0.0692], ["Ga", 0.0, 0.5, 0.111], ["Ga", 0.1667, 0.8333, 0.111], ["Ga", 0.0, 0.0, 0.111], ["Ga", 0.1667, 0.3333, 0.111], ["Ga", 0.3333, 0.6667, 0.111], ["Ga", 0.3333, 0.1667, 0.111], ["Ga", 0.5, 0.5, 0.111], ["Ga", 0.6667, 0.8333, 0.111], ["Ga", 0.5, 0.0, 0.111], ["Ga", 0.6667, 0.3333, 0.111], ["Ga", 0.8333, 0.6667, 0.111], ["Ga", 0.8333, 0.1667, 0.111], ["N", 0.1667, 0.6667, 0.1247], ["N", 0.3333, 1.0, 0.1247], ["N", 0.1667, 0.1667, 0.1247], ["N", 0.3333, 0.5, 0.1247], ["N", 0.5, 0.8333, 0.1247], ["N", 0.5, 0.3333, 0.1247], ["N", 0.6667, 0.6667, 0.1247], ["N", 0.8333, 1.0, 0.1247], ["N", 0.6667, 0.1667, 0.1247], ["N", 0.8333, 0.5, 0.1247], ["N", 0.0, 0.8333, 0.1247], ["N", 1.0, 0.3333, 0.1247], ["Ga", 0.1667, 0.6667, 0.1665], ["Ga", 0.3333, 1.0, 0.1665], ["Ga", 0.1667, 0.1667, 0.1665], ["Ga", 0.3333, 0.5, 0.1665], ["Ga", 0.5, 0.8333, 0.1665], ["Ga", 0.5, 0.3333, 0.1665], ["Ga", 0.6667, 0.6667, 0.1665], ["Ga", 0.8333, 1.0, 0.1665], ["Ga", 0.6667, 0.1667, 0.1665], ["Ga", 0.8333, 0.5, 0.1665], ["Ga", 0.0, 0.8333, 0.1665], ["Ga", 1.0, 0.3333, 0.1665], ["N", 0.0, 0.5, 0.1802], ["N", 0.1667, 0.8333, 0.1802], ["N", 0.0, 0.0, 0.1802], ["N", 0.1667, 0.3333, 0.1802], ["N", 0.3333, 0.6667, 0.1802], ["N", 0.3333, 0.1667, 0.1802], ["N", 0.5, 0.5, 0.1802], ["N", 0.6667, 0.8333, 0.1802], ["N", 0.5, 0.0, 0.1802], ["N", 0.6667, 0.3333, 0.1802], ["N", 0.8333, 0.6667, 0.1802], ["N", 0.8333, 0.1667, 0.1802], ["Ga", 0.0, 0.5, 0.222], ["Ga", 0.1667, 0.8333, 0.222], ["Ga", 0.0, 0.0, 0.222], ["Ga", 0.1667, 0.3333, 0.222], ["Ga", 0.3333, 0.6667, 0.222], ["Ga", 0.3333, 0.1667, 0.222], ["Ga", 0.5, 0.5, 0.222], ["Ga", 0.6667, 0.8333, 0.222], ["Ga", 0.5, 0.0, 0.222], ["Ga", 0.6667, 0.3333, 0.222], ["Ga", 0.8333, 0.6667, 0.222], ["Ga", 0.8333, 0.1667, 0.222], ["N", 0.1667, 0.6667, 0.2357], ["N", 0.3333, 1.0, 0.2357], ["N", 0.1667, 0.1667, 0.2357], ["N", 0.3333, 0.5, 0.2357], ["N", 0.5, 0.8333, 0.2357], ["N", 0.5, 0.3333, 0.2357], ["N", 0.6667, 0.6667, 0.2357], ["N", 0.8333, 1.0, 0.2357], ["N", 0.6667, 0.1667, 0.2357], ["N", 0.8333, 0.5, 0.2357], ["N", 0.0, 0.8333, 0.2357], ["N", 1.0, 0.3333, 0.2357], ["H", 0.3333, 1.0, 0.2575], ["H", 0.1667, 0.1667, 0.2575], ["H", 0.3333, 0.5, 0.2575], ["H", 0.5, 0.8333, 0.2575], ["H", 0.6667, 0.6667, 0.2575], ["H", 0.6667, 0.1667, 0.2575], ["H", 0.8333, 0.5, 0.2575], ["H", 0.0, 0.8333, 0.2575], ["H", 1.0, 0.3333, 0.2575], ["Sc", 0.1858, 0.0212, 0.7147], ["Sc", 0.9438, 0.4509, 0.8271], ["O", 0.7816, 0.581, 0.7981], ["O", 0.6762, 0.209, 0.6923], ["Ga", 0.8416, 0.9791, 0.942], ["Sc", 0.4791, 0.0599, 0.8266], ["O", 0.144, 0.6012, 0.8513], ["O", 0.6777, 0.8579, 0.9594], ["O", 0.6781, 0.8429, 0.639], ["O", 0.3527, 0.6751, 0.6402], ["Sc", 0.9899, 0.3022, 0.9388], ["O", 0.8278, 0.0603, 0.6975], ["O", 0.4673, 0.4852, 0.9607], ["O", 0.8253, 0.7781, 0.8546], ["O", 0.0738, 0.1125, 0.7446], ["O", 0.221, 0.7611, 0.9015], ["Sc", 0.6935, 0.5245, 0.6578], ["O", 0.4719, 0.1721, 0.7928], ["O", 0.9696, 0.4707, 0.9584], ["Sc", 0.3519, 0.8464, 0.6639], ["O", 0.0093, 0.3581, 0.6888], ["O", 0.1078, 0.8557, 0.86], ["O", 0.8314, 0.1703, 0.6384], ["O", 0.9127, 0.097, 0.7993], ["Sc", 0.4525, 0.4316, 0.8793], ["Sc", 0.495, 0.1567, 0.6648], ["O", 0.8591, 0.6648, 0.6371], ["Sc", 0.5294, 0.6777, 0.6651], ["Sc", 0.1429, 0.6517, 0.9366], ["Sc", 0.7784, 0.1618, 0.7808], ["Sc", 0.2831, 0.7449, 0.8239], ["O", 0.6101, 0.4402, 0.9085], ["O", 0.2201, 0.6043, 0.742], ["Sc", 0.0914, 0.2356, 0.823], ["O", 0.1484, 0.9841, 0.9101], ["Ga", 0.9848, 0.8168, 0.9411], ["O", 0.3446, 0.005, 0.6891], ["Sc", 0.9029, 0.9637, 0.7647], ["O", 0.6535, 0.3459, 0.9606], ["O", 0.1235, 0.4648, 0.9131], ["O", 0.6812, 0.65, 0.6872], ["O", 0.1835, 0.8241, 0.6382], ["O", 0.9795, 0.1311, 0.9173], ["Sc", 0.163, 0.1423, 0.9343], ["Sc", 0.8337, 0.0095, 0.6572], ["O", 0.8322, 0.6656, 0.962], ["O", 0.3975, 0.8901, 0.853], ["O", 0.0317, 0.0559, 0.8477], ["O", 0.8636, 0.536, 0.8535], ["Ga", 0.1807, 0.1833, 0.6534], ["O", 0.2811, 0.3861, 0.8472], ["O", 0.5615, 0.5148, 0.8419], ["O", 0.0124, 0.0336, 0.6384], ["O", 0.2173, 0.1706, 0.8032], ["O", 0.5323, 0.5287, 0.6385], ["Sc", 0.8305, 0.6571, 0.7141], ["Sc", 0.4028, 0.4993, 0.8137], ["O", 0.5149, 0.8445, 0.6906], ["Sc", 0.8441, 0.3282, 0.6635], ["O", 0.3844, 0.5536, 0.8934], ["O", 0.1984, 0.3902, 0.7876], ["O", 0.322, 0.3092, 0.9139], ["Sc", 0.6561, 0.6206, 0.7671], ["Sc", 0.3235, 0.4992, 0.934], ["Sc", 0.4059, 0.6916, 0.7226], ["O", 0.3379, 0.1487, 0.7413], ["O", 0.409, 0.684, 0.8071], ["Sc", 0.8036, 0.3785, 0.7267], ["O", 0.142, 0.1582, 0.6913], ["Sc", 0.0242, 0.6849, 0.6614], ["O", 0.9547, 0.5885, 0.7405], ["Sc", 0.5613, 0.8395, 0.779], ["Sc", 0.633, 0.3461, 0.78], ["O", 0.6654, 0.3329, 0.6405], ["Sc", 0.7814, 0.5095, 0.9347], ["Sc", 0.0045, 0.2077, 0.7149], ["O", 0.4919, 0.0141, 0.6394], ["O", 0.7767, 0.3182, 0.804], ["Sc", 0.1805, 0.006, 0.8259], ["O", 0.3597, 0.5515, 0.6903], ["O", 0.3226, 0.1603, 0.961], ["O", 0.4597, 0.8974, 0.7452], ["O", 0.1306, 0.8043, 0.9604], ["O", 0.6039, 0.0104, 0.8022], ["O", 0.8535, 0.7682, 0.7497], ["O", 0.0026, 0.985, 0.9627], ["Sc", 0.9776, 0.7133, 0.7773], ["O", 0.6688, 0.212, 0.7506], ["O", 0.8642, 0.8496, 0.9174], ["Sc", 0.1363, 0.7152, 0.7238], ["O", 0.1838, 0.3427, 0.6393], ["O", 0.1887, 0.6773, 0.6844], ["O", 0.0106, 0.3327, 0.8461], ["O", 0.027, 0.7963, 0.6976], ["O", 0.6915, 0.4738, 0.7419], ["O", 0.5346, 0.6845, 0.7494], ["Sc", 0.1858, 0.4669, 0.872], ["Sc", 0.0401, 0.6685, 0.8766], ["O", 0.289, 0.9146, 0.8042], ["O", 0.8367, 0.1457, 0.9609], ["Sc", 0.2923, 0.9475, 0.8826], ["O", 0.0695, 0.5855, 0.7945], ["O", 0.7117, 0.7996, 0.7936], ["O", 0.4807, 0.432, 0.7816], ["O", 0.3555, 0.1048, 0.8531], ["O", 0.7439, 0.9996, 0.752], ["O", 0.9949, 0.8844, 0.7994], ["Sc", 0.3744, 0.01, 0.7638], ["Ga", 0.1079, 0.4736, 0.7683], ["O", 0.8358, 0.5034, 0.6862], ["Sc", 0.2818, 0.2585, 0.7673], ["Sc", 0.8561, 0.9118, 0.8235], ["Sc", 0.4786, 0.3311, 0.9413], ["O", 0.9601, 0.6481, 0.9159], ["O", 0.169, 0.8734, 0.7491], ["Sc", 0.189, 0.4998, 0.6665], ["Sc", 0.6364, 0.0259, 0.7178], ["Ga", 0.7519, 0.6013, 0.8379], ["O", 0.3397, 0.1818, 0.6406], ["Sc", 0.9819, 0.9292, 0.8826], ["O", 0.9535, 0.3219, 0.7495], ["O", 0.2986, 0.6397, 0.959], ["O", 0.0092, 0.5, 0.6402], ["O", 0.1586, 0.3212, 0.9596]]}, "definitions": "The barrier for holes is the channel's valence edge less the insulator's, and that for electrons is the insulator's conduction edge less the channel's. By our own rule, the glass's valence edge passes over one filled level for every 20 anions, which in oxides usually puts it 0.2 to 0.7 eV under the highest, and with nitrogen can put it further. Its conduction edge passes over up to as many empty levels that are spread over fewer than ten atoms.", "run_times": ["r²SCAN and HSE06 on the channel's crystal (4 atoms): 11 s on 16 vCPUs (Intel Xeon).", "melt, quench and vibrations of the glass with PET-MAD, 6 runs (105 atoms): 1,717 to 2,238 s each on 4 vCPUs (AMD EPYC).", "r²SCAN relaxation of the glass in the DFT code, 6 runs (105 atoms): 118 to 232 s each on 16 vCPUs (AMD EPYC, Intel Xeon).", "levels of the glass in the DFT code, once with HSE06 and twice with dielectric-dependent PBE0, 6 runs (105 atoms): 243 to 508 s each on 16 vCPUs (AMD EPYC, Intel Xeon).", "melt and quench of the insulator on the channel with PET-MAD, 10 runs (292 atoms): 1,080 to 1,748 s each on 16 vCPUs (AMD EPYC).", "r²SCAN relaxation of the stack in the DFT code, 10 runs (382 atoms): 403 to 910 s each on 16 vCPUs (AMD EPYC, Intel Xeon)."]}